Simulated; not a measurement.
{"formula": "ZnInGaO4", "space_group": "R3m", "property": "point defect", "of": {"defect": "Gd on Zn's site"}, "method": {"name": "HSE06 supercell at one k-point, with the atoms relaxed from where r²SCAN left them after a search in PBEsol, and corrected for its size, with r²SCAN's changes of energy in a larger supercell of 175 atoms, with the 4f electrons of Gd held in the core, as many as Gd³⁺ has", "program": "VASP 6.6.1, with our DFT code for the band gap and the permittivities, and pydefect 0.10.1 for the correction", "known_error": "This sort of defect wasn't checked systematically, but donors' levels deeper than 0.1 eV were 0.3 eV from measured ones on average, and anion vacancies' 0.5 eV; any level at which the 4f shell of Gd gains or loses an electron is missing, and so is any charge that needs one; those tests had no larger supercell and no relaxation in the hybrid. This method failed a later check on impurities of many sorts, though it would have passed without the cases in Ge. It missed 11 of 52 measured levels, and we allowed at most a fifth. With each missed one put at a band edge, it was off by 17% of the gap on average, and a guess of mid-gap by 24%. That leaves out 54 more, which it hadn't settled or hadn't been run for. Of the 33 in hosts other than Ge it missed 2, and was off by 9%, against that guess's 24%."}, "notes": ["Charges from +1 to −1 were calculated, in a supercell of 63 atoms whose images lie 9.9 Å apart. There, at one mean-value k-point, away from Γ, VASP relaxed eleven defect structures with PBEsol, and then, with r²SCAN, the best at each charge that the defect held. A relaxation stops, often at its first step in the second functional, once it is predicted to gain under 4 meV more in the first or 8 meV in the second, and that gain is counted. One that runs out of steps may have up to 50 meV left. The size correction (after Kumagai and Oba) uses a static permittivity of 9.4 to 13.0 by axis.", "Only the nearest neighbours are listed, so longer bonds may be left out.", "The remaining notes are on the crystal's structure and ground state.", "The gap of an oxide of Zn, Cd, In or tetravalent Sn in r²SCAN is often half the real one."], "caution": "Some of these results are doubtful; see the notes after them.", "values": {"host_band_gap_eV": 3.03, "stable_charges": [1, 0], "further_charges_may_be_stable": true, "transition_levels": [{"charges": "+1/0", "above_valence_band_eV": 3.0, "below_conduction_band_eV": 0.03, "kind": "shallow donor"}]}, "structure": {"cell": {"a": 3.311, "c": 25.764}, "sites": [["Zn", "3a", 0, 0, 0], ["In", "3a", 0, 0, 0.2157], ["Ga", "3a", 0, 0, 0.4316], ["O", "3a", 0, 0, 0.0977], ["O", "3a", 0, 0, 0.3553], ["O", "3a", 0, 0, 0.5074], ["O", "3a", 0, 0, 0.9235]], "relaxed_in": "r²SCAN", "starting_structure": "a calculated one from the Materials Project"}, "ground_state": {"method": "r²SCAN", "program": "our DFT code", "energy_above_hull_meV_per_atom": 22, "magnetic_order": "none"}, "notes_on_the_results": {"notes": ["VASP then relaxed the perfect cell and two of the defect's structures in HSE06, on the same lattice. The perfect cell's atoms moved by up to 0.02 Å, which gained 0.02 eV, and the defect's structures were given the same moves beforehand. The valence-band top is the perfect cell's highest level, moved by r²SCAN's step from its k-point to the true top. The gap of 3.03 eV is HSE06's by our DFT code on r²SCAN's structure, plus the 0.02 eV by which relaxing widened it at the cell's k-point.", "With r²SCAN, VASP also relaxed the states that are stable or nearly so in a larger supercell, of 175 atoms whose images lie 12.8 Å apart, and corrected them likewise. That changed their energies by −0.07 eV at +1. HSE06 wasn't run in that cell, and its energies at those charges are given the same changes.", "As the Fermi level rises through the gap, the defect's charge goes from +1 to 0. (+1/0) is shallow: no deeper state of its electron was found, and a hydrogen-like model with a calculated band mass of 0.23 free-electron masses binds it by roughly 0.029 eV. No negative state was found to be stable in the gap.", "Counting from the valence-band top, the study from r²SCAN's energies, in HSE06's gap of 3.01 eV on r²SCAN's structure, has (+1/0) shallow, about 0.029 eV from the conduction-band bottom by a hydrogen-like model.", "At a charge of +1, it has 5 O at 2.13 to 2.43 Å, where Zn had 5 O at 1.98 to 2.53 Å.", "In HSE06 some of the charge is in a band at a charge of 0, so that state is left out.", "The defect's own relaxation in HSE06 gained 0.03 eV at +1.", "The 4f electrons of Gd are held in the core, so any band edge, level or trapping that they would bring is left out. At a charge of −1 the extra electrons spread widely from each of the search's usual starting structures that settled in PBEsol, whose conduction band lies too low. So four distorted starting structures were relaxed again at a k-point where that band lies 1.12 eV higher. None gave a settled structure with those electrons localised in the gap. A DX centre isn't ruled out.", "These further numbers aren't settled. A state at a charge of 0 isn't counted, since some of the charge is in a band. If it is counted, then by HSE06's own states, at +1 and 0, (+1/0) lies 0.70 eV inside the conduction band. The energy of so spread an electron depends on the cell. At its one k-point, the perfect crystal's lowest empty level lies 0.98 eV above the conduction-band bottom, and the electron gains up to 0.18 eV by exchange with itself.", "A shallow level's depth isn't the hybrid's own, since the model takes its mass and permittivity from the study in r²SCAN. HSE06 often makes so wide a gap too narrow, by a few tenths of an eV or, in the widest, by over 2 eV, so levels may lie further from one edge or both than is given, and one just inside the true gap may be missed.", "The functionals r²SCAN and HSE06 agree that this defect can turn positive (a donor level), and that it is stable at a charge of +1 and 0. A level counts here however deep it is, and needn't dope the crystal. Further charges may be stable in each. The one level that can be compared is (+1/0): r²SCAN and HSE06 make it shallow by the same hydrogen-like model, and differ by under 1% of the gap. These results aren't independent: the hybrid starts from r²SCAN's structures and spins and tries no other charge, and r²SCAN takes HSE06's band edges. The defect wasn't calculated in DD-RSH-CAM.", "Across a series of dopants on Zn's site in this crystal, r²SCAN, HSE06 and DD-RSH-CAM mostly agree on the trend of the levels that all three give as values. Among 15 dopants, 74 pairs of those levels have the same charges and lie at least 5% of the gap apart in some functional, and all three put 62 of these pairs in the same order. That leaves out any level that one of them doesn't settle, on which they may agree less. On whether a dopant can turn positive, negative, both or neither anywhere in the gap, they agree for 13 of the 15 whose stable charges all three give."]}, "run_times": {"this_property": ["Our DFT code, r²SCAN single point (7 atoms, 121 k-points): 4 s on 4 vCPUs (AMD EPYC).", "Our DFT code, HSE06 single point with band energies (7 atoms, 121 k-points, bands at 3 k-points): 31 s on 16 vCPUs (AMD EPYC).", "Our DFT code, r²SCAN single point with band energies (7 atoms, 432 k-points, bands at 4 k-points): 5 s on 4 vCPUs (AMD EPYC).", "Our DFT code, r²SCAN DFPT Γ-point phonons, permittivity and Born charges with their ground state (7 atoms, 256 k-points, further k-points of its own for the field's response): 15 s on 16 vCPUs (AMD EPYC).", "pydefect, finite-size charge corrections, 12 runs: 2 to 4 s each on 4 vCPUs (Intel Xeon), summing to 28 s.", "Its runs, timed or not, include those on the perfect crystal, and the semilocal search for the defect's structures."]}}